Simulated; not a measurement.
{"formula": "Tl2MnU2Se6", "space_group": "C2/m", "property": "electric field gradients and quadrupole couplings", "method": {"name": "r²SCAN+rVV10", "program": "dft", "known_error": "In our tests on 74 crystals, none a known magnet or with a U, 83 quadrupole couplings lay typically 10% from the measured ones, but small ones can be far off, and in four salts with nearly degenerate d orbitals Fe's Mössbauer splittings were mostly 1.6 to 3 times too large."}, "notes": ["The gradients are for atoms at rest. Vzz is the tensor's principal value of largest size. A coupling is the size of eQVzz/h, for the isotope's tabulated quadrupole moment Q (Stone, IAEA, INDC(NDS)-0833, 2021). A site's number counts its element's sites in the structure's order.", "Spin–orbit coupling is left out, which can move the gradients at and beside Tl and U. In our tests it moved some heavy elements' by next to nothing, and Bi's in Bi₂Se₃ by over half.", "We haven't compared a gradient at Tl with measurement, so the known error doesn't cover it.", "The gradients are those of the magnetic state, whose order, uneven filling of the orbitals or slight distortion can give a site a gradient or an asymmetry that the structure's symmetry forbids. Where it makes a site's atoms differ, the largest is given. An NQR line leaves out the hyperfine field of that order, which would split it.", "The remaining notes are on the crystal's structure and ground state.", "A partly filled 5f shell has several states in r²SCAN, and a calculation can end in one that is up to 0.1 eV per atom above the lowest, with another gap and another ranking of the magnetic orders.", "The ground state's moments on uranium are the spins alone, without the orbital moments that spin–orbit coupling brings. The real moments on uranium, and their order, may be quite different, or they may vanish.", "r²SCAN puts the filled 5f levels of uranium too high and the empty ones too low, which can close a gap, and then makes its magnetic order unreliable.", "Without a U, r²SCAN+rVV10 can turn an insulating sulfide or selenide with moments into a metal, as r²SCAN did GaV₄S₈ in our tests, though most such metals had no gap in HSE06 either.", "r²SCAN+rVV10 can give a metal moments that are too large, or that the real one lacks, and can choose the wrong order."], "caution": "Some of these results are doubtful; see the notes after them.", "structure": {"cell": {"a": 7.021, "b": 12.134, "c": 8.074, "beta": 106.98}, "sites": [["Tl", "4g", 0, 0.1676, 0], ["Mn", "2c", 0, 0, 0.5], ["U", "4h", 0, 0.3336, 0.5], ["Se", "4i", 0.2556, 0, 0.3023], ["Se", "8j", 0.2326, 0.1643, 0.7035]], "relaxed_in": "r²SCAN+rVV10", "starting_structure": "a calculated one from the Alexandria database"}, "values": {"sites": {"Tl": {"Vzz_1e21_V_per_m2": -7.26, "asymmetry": 0.12}, "Mn": {"Vzz_1e21_V_per_m2": -1.41, "asymmetry": 0.59, "Vzz_axis": "towards a neighbouring Se", "isotope": "55Mn", "quadrupole_coupling_size_MHz": 11.3, "highest_NQR_line_MHz": 3.19}, "U": {"Vzz_1e21_V_per_m2": null}, "Se1": {"Vzz_1e21_V_per_m2": 3.93, "asymmetry": 0.67}, "Se2": {"Vzz_1e21_V_per_m2": 7.43, "asymmetry": 0.82}}}, "ground_state": {"method": "r²SCAN+rVV10", "program": "dft", "energy_above_hull_meV_per_atom": 43, "magnetic_order": "ferromagnetic", "kind_of_order_is_decided_in_this_method": false}, "notes_on_the_results": {"notes": ["In 10²¹ V/m², Vzz comes out as +6.9 (asymmetry 0.20) at U. That isn't given as a value, since the f shell may be partly filled, and this calculation can't be relied on for which of its orbitals are filled.", "By Löwdin's projections, Mn's d orbitals hold 5.33 electrons, and dxy + dx²−y² − (dxz + dyz)/2 − dz² is −0.02, with z along the axis of Vzz. These counts move charge from anions to cations, so they compare only between sites with like neighbours, and to about 0.03 electron. A positive imbalance makes Vzz more positive, but uneven p orbitals, which aren't counted, often outweigh it.", "At Tl, Se1 and Se2, a coarser mesh of k-points may change the gradient by up to a quarter, or by 0.04 × 10²¹ V/m² where it is small.", "Where the asymmetry is near 1, Vzz's sign and axis say little.", "The remaining notes are on the crystal's structure and ground state.", "The magnetic order is undecided, since the lowest states are too close to rank with confidence."]}, "run_times": {"this_property": ["r²SCAN+rVV10 single point with electric field gradients, 2 runs (11 atoms, spin-polarised): 54 s (294 k-points) and 75 s (567 k-points) on 16 vCPUs (AMD EPYC).", "r²SCAN+rVV10 single point (11 atoms, 294 k-points, spin-polarised): 2.5 min on 16 vCPUs (Intel Xeon).", "Together these used 74 vCPU-minutes."]}}